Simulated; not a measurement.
{"material": "amorphous C₅₅Si₂₀N₁₈H₇ at 2.419 g/cm³", "family": "covalent amorphous films", "design": {"base": "C", "second": "Si", "second_percent": 20, "third": "N", "third_percent": 18, "fourth": "H", "fourth_percent": 7, "packing": 80}, "nominal_atomic_percent": {"C": 55.0, "H": 7.0, "N": 18.0, "Si": 20.0}, "method": "Learned potentials (NEPs) cooled 6 melts of about 105 atoms (starting temperature 4000 K) at 8.8 to 35 K/ps, at the design's density. Of several coolings of each, the amorphous one of lowest energy was annealed by the learned potential PET-MAD. The amorphous ones were 6 from NEP89. r²SCAN+rVV10 then relaxed each glass's atoms at 0 K. Springs hindered gas molecules from forming while it was hot, and where there is Si they also hinder any O from bonding to C or H. The density is an input. So fast a quench leaves far more dangling bonds than a real film has, and the composition may really crystallise or unmix. VASP then calculated the cells in r²SCAN+rVV10 at one k-point, without spin. A cell counts as relaxed if no force is over 0.15 eV/Å. A learned potential proposes how the ions follow a strain or a field, and directions in which it slides are pinned. That can leave one cell's modulus a fifth too high. The moduli are Voigt's averages, an upper bound. Neighbours are counted within 0.4 Å of the sum of their covalent radii but not across four-membered rings, and their means are over the atoms other than hydrogen. The mean bond length averages each kind of bond's median, and leaves out bonds to hydrogen. The formation energy is from the elements' crystals and molecules, whose runs had their own cutoff and k-meshes, with no correction. The electrons' responses are plain r²SCAN's. The spectrum is of independent electrons on a finer mesh, with the empty bands raised by HSE06's shift. The index is at 633 nm, from ε∞ in a finite field, with that spectrum's dispersion. A defect's absorption can pull a cell's index below √ε∞.", "check_against_measurements": {"summary": "Against measurements on deposited films, at their measured densities, this method's mean error, and its root-mean-square error in a change, were: Young's modulus 15% high and 31% (9 cases, and 4 with no value); index 31% high and 76% (10 cases, and 7 with no value); dielectric constant κ 4% low and 23% (13 cases, and 1 with no value). Over amorphous materials of all sorts, they were 1% high and 2% for 50 bond lengths, and 1% high and 13% for 53 coordination numbers. The index did no better than predicting no change. No formation energy or thermal conductivity was compared.", "properties": {"Young's modulus": {"bar": "missed, with an error in a change of 31%, against a bar of 22% and 143% for predicting no change", "least_change_taken_as_resolved": "37%"}, "dielectric constant κ": {"bar": "missed, with an error in a change of 23%, against a bar of 15% and 40% for predicting no change", "least_change_taken_as_resolved": "27%"}, "mean bond length": {"bar": "missed, with an error in a change of 2.7% among films, against a bar of 2% and 22% for predicting no change", "least_change_taken_as_resolved": "4%"}, "mean coordination number": {"bar": "missed, with an error in a change of 13% (15% among films), against a bar of 10% and 69% for predicting no change", "least_change_taken_as_resolved": "17%"}}, "failed": {"refractive index": "an error in a change of 76%, against a bar of 3.5% and 18% for predicting no change"}}, "density_g_per_cm3": {"mean": 2.419, "standard_error": 0.0, "cells": 6}, "youngs_modulus_gpa": {"mean": 200.791, "standard_error": 9.563, "cells": 6}, "mean_coordination": {"mean": 3.288, "standard_error": 0.02, "cells": 6}, "mean_bond_length_angstrom": {"mean": 1.62, "standard_error": 0.006, "cells": 6}, "formation_energy_ev_per_atom": {"mean": 0.025, "standard_error": 0.015, "cells": 6}, "pressure_gpa": {"mean": 1.138, "standard_error": 1.308, "cells": 6}, "reuss_lower_bound_on_youngs_modulus_gpa": 176.335, "neighbours": {"C": {"C": {"number": 2.513, "median_distance_angstrom": 1.429}, "H": {"number": 0.089, "median_distance_angstrom": 1.093}, "N": {"number": 0.037, "median_distance_angstrom": 1.365}, "Si": {"number": 0.496, "median_distance_angstrom": 1.869}}, "H": {"C": {"number": 0.705, "median_distance_angstrom": 1.093}, "N": {"number": 0.114, "median_distance_angstrom": 1.018}, "Si": {"number": 0.182, "median_distance_angstrom": 1.474}}, "N": {"C": {"number": 0.114, "median_distance_angstrom": 1.365}, "H": {"number": 0.044, "median_distance_angstrom": 1.018}, "Si": {"number": 2.763, "median_distance_angstrom": 1.744}}, "Si": {"C": {"number": 1.365, "median_distance_angstrom": 1.869}, "H": {"number": 0.063, "median_distance_angstrom": 1.474}, "N": {"number": 2.5, "median_distance_angstrom": 1.744}, "Si": {"number": 0.111, "median_distance_angstrom": 2.352}}}, "notes_on_the_results": {"remarks": ["Cell 2 gave no response to a field. Its gap in r²SCAN is under 0.25 eV, which is too narrow for a finite field.", "Cell 3 gave no response to a field. Its gap in r²SCAN is under 0.25 eV, which is too narrow for a finite field.", "Cell 4 gave no response to a field. The electrons didn't reach self-consistency.", "HSE06's highest filled and lowest empty levels at Γ, which may be a defect's, lie 1.10, 0.25, 0.69, 0.79 eV apart in the cells. It puts the six levels on each side of the gap 0.58 eV further apart, on average, than r²SCAN does."]}, "run_times": ["melt and quenches on learned NEPs in LAMMPS, and an anneal on PET-MAD-S 1.6, 6 runs (104 to 108 atoms): 3,337 to 6,574 s each on 4 vCPUs (AMD EPYC, Intel Xeon).", "r²SCAN+rVV10 relaxation in VASP, 6 runs (104 to 108 atoms): 299 to 715 s each on 16 vCPUs (AMD EPYC, Intel Xeon).", "r²SCAN response to a field in VASP (105 atoms): 864 s on 16 vCPUs (Intel Xeon).", "r²SCAN+rVV10 force constants in VASP (105 atoms): 843 s on 16 vCPUs (AMD EPYC).", "r²SCAN+rVV10 elastic constants in VASP, 6 runs (104 to 108 atoms): 644 to 1,191 s each on 16 vCPUs (AMD EPYC, Intel Xeon).", "HSE06 levels in VASP, 4 runs (104 to 105 atoms): 76 to 740 s each on 16 vCPUs (AMD EPYC).", "r²SCAN optical spectrum in VASP, 4 runs (104 to 105 atoms): 217 to 491 s each on 16 vCPUs (AMD EPYC, Intel Xeon).", "r²SCAN response to a field in VASP, with no result, 3 runs: 33 to 3,269 s each on 16 vCPUs (AMD EPYC, Intel Xeon)."]}